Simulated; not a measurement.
{"formula": "RbSn2(PO4)3", "space_group": "R-3", "property": "point defect", "of": {"defect": "interstitial O"}, "method": {"name": "r²SCAN supercell at one k-point, searched from several starting structures in PBEsol, corrected for its size, and set against HSE06's band edges", "program": "VASP 6.6.1, with our DFT code for the band edges and the permittivity, and pydefect 0.10.1 for the correction"}, "notes": ["Each charge's spin was chosen at a k-point that splits degenerate levels, and in PBEsol unless another came close there, so a higher one may be the true one. Only its likeliest places were calculated, so a lower one may have been missed. Only the nearest neighbours are listed, so longer bonds may be left out.", "The remaining notes are on the crystal's structure and ground state.", "The gap in r²SCAN is typically 20 to 30% too narrow, by our tests."], "caution": "Some of these results are doubtful; see the notes after them.", "structure": {"cell": {"a": 8.332, "c": 24.115}, "sites": [["Rb", "3a", 0, 0, 0], ["Rb", "3b", 0, 0, 0.5], ["Sn", "6c", 0, 0, 0.1493], ["Sn", "6c", 0, 0, 0.3443], ["P", "18f", 0.0017, 0.2894, 0.2505], ["O", "18f", 0.0299, 0.8265, 0.0955], ["O", "18f", 0.0392, 0.2174, 0.1965], ["O", "18f", 0.0743, 0.8557, 0.3964], ["O", "18f", 0.0896, 0.8593, 0.7042]], "relaxed_in": "r²SCAN", "starting_structure": "a measured one from the Crystallography Open Database"}, "values": {"stable_charges": null, "transition_levels": null, "formation_energy_with_fermi_level_at_valence_band_top_eV": null, "formation_energy_with_fermi_level_in_mid_gap_eV": null}, "ground_state": {"method": "r²SCAN", "program": "our DFT code", "energy_above_hull_meV_per_atom": 0, "magnetic_order": "none"}, "notes_on_the_results": {"notes": ["Charges from +2 to −2 were calculated, in a supercell of 108 atoms whose images lie 9.4 Å apart. There, at one mean-value k-point, away from Γ, VASP relaxed 16 defect structures with PBEsol, and then, with r²SCAN, the best at each charge that the defect held. A relaxation stops, often at its first step in the second functional, once it is predicted to gain under 4 meV more in the first or 8 meV in the second, and that gain is counted. One that runs out of steps may have up to 50 meV left. The size correction (after Kumagai and Oba) uses a static permittivity of 6.7.", "The band edges are HSE06's, by our DFT code, 5.7 eV apart. Aligned by the mean electrostatic potential, HSE06's valence-band top lies 0.86 eV below r²SCAN's, and its conduction-band bottom 0.28 eV above r²SCAN's, whose gap is 4.56 eV with the supercell's settings. These values leave out spin–orbit coupling, which hardly changes the ground state's gap. Unless it is said below, a deep level stays put while those edges move, so its depth changes by that edge's shift.", "The defect's levels aren't settled, since at a charge of −2 a run didn't finish or didn't settle.", "The study goes on without counting those runs of the defect, so none of the numbers below is settled. As the Fermi level rises through the gap, the defect's charge goes from +2 to +1, then 0, then −2. (+2/+1) lies 0.14 eV above the valence-band top and 5.56 eV below the conduction-band bottom. (+1/0) lies 1.46 eV above the valence-band top and 4.24 eV below the conduction-band bottom. (0/−2) lies 3.96 eV above the valence-band top and 1.74 eV below the conduction-band bottom. It takes more than one electron at once (negative U), and there the charge −1 lies 0.18 eV higher.", "At a charge of −2, it has 1 P at 1.62 Å and 2 Sn at 2.18 to 2.23 Å, and 2 O atoms have moved 0.6 to 0.8 Å away from it. At a charge of 0, it has 1 O at 1.47 Å and 1 P at 1.58 Å, and one O atom has moved 0.7 Å away from it. At a charge of +1, with one unpaired electron and 72% of the atoms' spin on one O, it has 1 O at 1.37 Å. At a charge of +2, it has 2 O at 1.41 to 1.60 Å.", "Formation energy, not settled: 3.36 eV with the Fermi level in mid-gap (1.76 eV at the valence-band top and −0.12 eV at the conduction-band bottom), under the conditions of growth that favour the defect most, with a chemical potential, counted from the element at 0 K, of −1.10 eV for O, in equilibrium with O₂ gas at 1000 K and 1 bar. Under the conditions that favour it least, it costs 2.04 eV more. Where the energy is below zero, the defect would form until it had moved the Fermi level.", "At a charge of −2 the defect can capture a hole from the valence-band top, which frees 3.77 eV. Its luminescence isn't settled, since its levels aren't, so these numbers are only for information. The atoms then move, by 4.5 amu^½ Å in mass-weighted distance, and give 1.41 eV to phonons, so the emission peaks at 2.36 eV. Of that relaxation, 0.33 eV is the correction for the cell's size, mostly for the ions' polarisation beyond it. The motion and its forces are only those within the cell. By the forces that set off that motion, the phonons' mean energy is 53 meV, and so the Huang–Rhys factor is 27. That makes the band 0.64 eV wide at half its height in the cold, and 0.73 eV at 300 K. The two states' parabolas cross 0.98 eV up, which is the classical barrier to capture without light. Any error in HSE06's gap passes into these energies. This capture is at the level (−1/−2), 3.77 eV above the valence-band top and 1.93 eV below the conduction-band bottom. That isn't among the levels above, since the state at a charge of −1 misses being stable by 0.18 eV where it comes nearest. In that state, with one unpaired electron and 89% of the atoms' spin on two O, it has 1 P at 1.60 Å and 1 Sn at 2.20 Å, and one O atom has moved 0.9 Å away from it.", "At a charge of −2 at least one starting structure didn't settle, or rearranged the whole cell, and is left out. That near the valence-band top, and at so high a charge, (+2/+1) may not lie in the gap at all, given the error of the correction for the cell's size."], "on_the_method": {"known_error": "This sort of defect wasn't checked systematically, but donors' levels deeper than 0.1 eV were 0.4 eV from measured ones on average, and anion vacancies' 0.6 eV; formation energies were 0.5 eV off for Schottky and Frenkel pairs, nearly all in halides, and a like calculation of neutral oxygen vacancies was 0.8 eV off."}}, "run_times": {"this_property": ["Our DFT code, r²SCAN single point (36 atoms, 25 k-points): 11 s on 4 vCPUs (AMD EPYC).", "Our DFT code, HSE06 single point (36 atoms, 16 k-points): 59 s on 16 vCPUs (AMD EPYC).", "Our DFT code, r²SCAN single point with band energies (36 atoms, 50 k-points, bands at 4 k-points): 9 s on 16 vCPUs (AMD EPYC).", "Our DFT code, r²SCAN DFPT Γ-point phonons, permittivity and Born charges with their ground state (36 atoms, 25 k-points, further k-points of its own for the field's response): 83 s on 16 vCPUs (AMD EPYC).", "pydefect, finite-size charge corrections, 16 runs: 2 to 4 s each on 4 vCPUs, summing to 43 s.", "Its runs, timed or not, include those on the perfect crystal, and any on an element, but not those behind its hull of competing phases."]}}